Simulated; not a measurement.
{"formula": "Cr2TeO6", "space_group": "P4_2/mnm", "property": "altermagnetism and spin splitting", "method": {"name": "r²SCAN+U (U = 1 eV on Cr)", "program": "dft", "known_error": "Its classing of a given order agreed with a second analysis for all 137 antiferromagnets in our tests, so it is as sure as the calculated order and structure."}, "notes": ["The values leave out spin–orbit coupling.", "The remaining notes are on the crystal's structure and ground state.", "In our tests on oxides, the gap in r²SCAN with a U missed measured ones by 0.5 eV on average, and was about as often too wide as too narrow.", "r²SCAN+U can choose the wrong magnetic order, or give one to a crystal that really has none."], "values": {"is_altermagnet": false, "largest_spin_moment_within_a_sphere_μB": 2.4, "best_other_order_less_best_altermagnet_meV_per_magnetic_atom": -7.8}, "measured": ["Measured: ordered moment 2.45 μB (for Cr, 4.2 K)."], "structure": {"cell": {"a": 4.561, "c": 9.028}, "sites": [["Cr", "4e", 0, 0, 0.335], ["Te", "2a", 0, 0, 0], ["O", "4f", 0.3001, 0.3001, 0], ["O", "8j", 0.3075, 0.3075, 0.3366]], "relaxed_in": "r²SCAN+U (U = 1 eV on Cr)", "starting_structure": "a measured one from the Crystallography Open Database"}, "ground_state": {"method": "r²SCAN+U", "program": "dft", "energy_above_hull_meV_per_atom": 0, "magnetic_order": "antiferromagnetic"}, "notes_on_the_results": {"notes": ["In the calculated order, spins are opposed in all of the Cr–Cr pairs at 2.98 Å and in all at 3.57 Å. The real crystal's pattern can be another.", "It isn't an altermagnet, since an inversion takes one spin's atoms to the other's, which makes the two spins' bands the same at every k-point. Of the orders that were searched, the best altermagnet lies 7.8 meV per Cr higher. That compares the best order of each sort on the structure and k-points of the search's rougher runs, and so leaves out what each gains by relaxing."]}}